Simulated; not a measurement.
{"formula": "BaSr3Mn4O12", "space_group": "P-6m2", "property": "relaxed structure and formation energy", "method": {"name": "r²SCAN+U (U = 1.7 eV on Mn)", "program": "dft", "known_error": "On oxides and halides with a U in our tests, it missed measured formation enthalpies by 0.03 eV per atom and volumes by 1% on average. Its competing phases and elements may have used one too. Put on one zero, their energies agreed within 0.13 meV per atom in nine of ten, but about one magnetic run in fifty ended in another state."}, "notes": ["A learned potential took the relaxation's first steps, and DFT finished it. No distortion of lower symmetry was looked for, except any that an order of spins or orbitals brings, so the crystal may be unstable against one.", "The hull is built from a list of measured and predicted phases of these elements, in the same method. Most of those were relaxed by a learned potential and then loosely by DFT, which in a few left the potential's cell as it was.", "The energies of the metals with a U, and of O₂, F₂ and Cl₂, each have a shift that is fitted to measured formation enthalpies.", "A label such as Sr1 counts that element's sites, in the structure's order.", "The formation energy is relative to bcc Ba, fcc Sr (ferromagnetic in r²SCAN, unlike the real metal; the moments lower that metal by about 8 meV per Sr atom), Mn's fitted energy and O₂'s fitted energy.", "Our list of phases has no other structure of this formula, so none was compared.", "The relaxed crystal is itself among the listed phases, one from the Materials Project.", "In our tests on oxides, the gap in r²SCAN with a U missed measured ones by 0.5 eV on average, and was about as often too wide as too narrow.", "r²SCAN+U can choose the wrong magnetic order, or give one to a crystal that really has none."], "values": {"formation_energy_eV_per_atom": -2.533, "energy_above_hull_meV_per_atom": 15, "band_gap_eV": 2.31, "gap_is_direct": true, "least_direct_gap_eV": 2.31, "density_g_per_cm3": 5.64, "volume_Å3_per_atom": 11.96, "magnetic_order": "antiferromagnetic", "kind_of_order_is_decided_in_this_method": true, "net_moment_μB_per_formula_unit": 0.0, "dimensions_of_bonding": 3, "is_polar": false, "nearest_neighbours_Å": {"Mn–O": 1.89, "Sr–O": 2.74, "Ba–O": 2.75}, "neighbours": {"Ba": "12 O (6 at 2.75 and 6 at 2.82 Å) [BaO₁₂ anticuboctahedron]", "Sr1": "12 O (6 at 2.74 and 6 at 2.75 Å) [SrO₁₂ anticuboctahedron]", "Sr2": "12 O (6 at 2.75, 3 at 2.79 and 3 at 2.96 Å) [SrO₁₂ cuboctahedron]", "Mn1 and Mn2": "6 O at 1.89 to 1.91 Å [MnO₆ octahedron, angles 81 to 95°]", "O1": "2 Mn at 1.90 Å (83° apart), 2 Ba at 2.75 Å and 2 Sr at 2.96 Å", "O2": "2 Mn at 1.91 Å (82° apart) and 4 Sr (2 at 2.75 and 2 at 2.79 Å)", "O3": "2 Mn at 1.89 and 1.90 Å (178° apart), 3 Sr (1 at 2.74 and 2 at 2.75 Å) and 1 Ba at 2.82 Å"}, "shortest_distances_of_other_pairs_Å": {"Mn–Mn": 2.49, "Sr–Mn": 3.31, "Ba–Mn": 3.32, "Sr–Sr": 3.85, "Ba–Sr": 3.97}, "lowest_mixture_of_other_formulas": [{"formula": "SrMnO3", "space_group": "C222_1", "share_of_atoms": 0.75, "formation_energy_eV_per_atom": -2.551, "structure_is_from": "the Materials Project"}, {"formula": "BaMnO3", "space_group": "P6_3mc", "share_of_atoms": 0.25, "formation_energy_eV_per_atom": -2.539, "structure_is_from": "the Materials Project"}], "energy_above_that_mixture_meV_per_atom": 15}, "structure": {"cell": {"a": 5.499, "c": 9.136}, "sites": [["Ba", "1a", 0, 0, 0], ["Sr", "1d", "1/3", "2/3", 0.5], ["Sr", "2i", "2/3", "1/3", 0.2611], ["Mn", "2g", 0, 0, 0.3635], ["Mn", "2h", "1/3", "2/3", 0.1377], ["O", "3j", 0.4827, 0.5173, 0], ["O", "3k", 0.8486, 0.1514, 0.5], ["O", "6n", 0.1684, 0.8316, 0.2546]], "relaxed_in": "r²SCAN+U (U = 1.7 eV on Mn)", "before_relaxation": {"source": "a calculated one from the Materials Project", "space_group": "P-6m2", "cell": {"a": 5.592, "c": 9.336}, "sites": [["Ba", "1a", 0, 0, 0], ["Sr", "1d", "1/3", "2/3", 0.5], ["Sr", "2i", "2/3", "1/3", 0.2523], ["Mn", "2g", 0, 0, 0.3632], ["Mn", "2h", "1/3", "2/3", 0.1382], ["O", "3j", 0.4837, 0.5163, 0], ["O", "3k", 0.8488, 0.1512, 0.5], ["O", "6n", 0.1686, 0.8314, 0.2539]]}}, "notes_on_the_results": {"notes": ["Through its 12 O, Ba shares faces with 6 Sr and 8 Mn, and corners with 6 Ba and 6 Sr. Through its 12 O, Sr1 shares faces with 6 Sr and 8 Mn, and corners with 6 Ba and 6 Sr. Through its 12 O, Sr2 shares faces with 3 Ba, 5 Sr and 6 Mn, and corners with 6 Sr and 6 Mn. Through its 6 O, Mn1 shares faces with 1 Ba, 6 Sr and 1 Mn, and corners with 3 Sr and 3 Mn (Mn–O–Mn 178°). Through its 6 O, Mn2 shares faces with 3 Ba, 4 Sr and 1 Mn, and corners with 3 Sr and 3 Mn (Mn–O–Mn 178°).", "Occupations of the d shells' natural orbitals, out of 1 for each spin, with U = 1.7 eV on Mn: Mn1, majority 0.99 × 3, 0.47 × 2 and minority 0.33 × 2, 0.16, 0.15 × 2; Mn2, majority 0.99 × 3, 0.48 × 2 and minority 0.32 × 2, 0.15 × 3.", "The band gap is direct, at Γ."]}, "run_times": {"relaxation_and_ground_state": ["r²SCAN+U single point, 14 runs: from 13 s (20 atoms, 48 k-points, light settings) to 48 s (20 atoms, 196 k-points, spin-polarised) on 4 vCPUs (AMD EPYC), summing to 5.9 min.", "r²SCAN+U single point, 9 runs (spin-polarised): from 18 s (40 atoms, 24 k-points, light settings) to 27 s (40 atoms, 32 k-points, light settings) on 16 vCPUs (AMD EPYC), summing to 3.3 min.", "r²SCAN+U relaxation, 3 runs (20 atoms, 48 k-points, spin-polarised, 6 steps): 15 to 21 s each on 16 vCPUs (AMD EPYC), summing to 53 s.", "r²SCAN+U single point with band energies, 2 runs (20 atoms, 196 k-points, spin-polarised): 19 s (bands at 4 k-points) and 33 s (bands at 63 k-points) on 16 vCPUs (AMD EPYC).", "Together these used 1.7 vCPU-hours."]}}